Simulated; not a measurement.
{"formula": "CdIn2Te4", "space_group": "I-4", "property": "Seebeck coefficient against doping and temperature", "of": {"carriers": "electrons"}, "method": {"name": "Boltzmann equation at a constant relaxation time, on r²SCAN's bands with spin–orbit coupling and without rVV10", "program": "The DFT code and BoltzTraP2 26.3.1", "known_error": "In our only tests with gaps over 1 eV in r²SCAN, on three oxides and TiCoSb, whose gaps reach 2.2 eV, it fell short of all 14 measured coefficients, typically by a third."}, "notes": ["BoltzTraP2 interpolated the bands from 171 k-points that symmetry leaves distinct, and misses further points near the edges by about 1 meV.", "Each mass is that of one parabolic band with as many electrons and the same conductivity or Seebeck coefficient.", "The values without an axis are for grains of all orientations side by side.", "While one sign of carrier conducts, the coefficient depends on how the relaxation time changes with energy, and not on its length. The second set of values has scattering in proportion to the density of states, which in doped crystals missed measurements by more, nearly always falling short, and sometimes had the wrong sign.", "Doping only moves the Fermi level in the static crystal's bands, which is crude at 10²¹ per cm³. Phonon drag and polarons are left out, and whether the crystal can be so doped or so heated isn't calculated.", "The remaining notes are on the crystal's structure and ground state.", "The gap in r²SCAN+rVV10 is typically 20 to 30% too narrow, by our tests.", "With spin–orbit coupling a gap in r²SCAN+rVV10 is usually too narrow, so it needn't be nearer the real one than the gap without."], "caution": "Some of these results are doubtful; see the notes after them.", "values": {"net_doping_per_cm3": [1e+18, 1e+19, 1e+20, 1e+21], "seebeck_coefficient_microvolt_per_K": {"300 K": [-239, -88, -62, null], "600 K": [-351, -183, -124, null], "900 K": [-472, -293, -186, -111]}, "seebeck_coefficient_with_scattering_by_density_of_states_microvolt_per_K": {"300 K": [-186, -44, 31, null], "600 K": [-271, -93, 32, null], "900 K": [-345, -157, -7, 37]}, "seebeck_coefficient_by_axis_microvolt_per_K": {"a": {"300 K": [-240, -89, -64, null], "600 K": [-354, -186, -131, null], "900 K": [-479, -301, -195, -116]}, "c": {"300 K": [-238, -86, -54, null], "600 K": [-345, -174, -101, null], "900 K": [-450, -268, -152, -84]}}, "conductivity_over_relaxation_time_1e18_per_ohm_m_s": {"300 K": [0.19, 1.7, 9.8, null], "600 K": [0.16, 1.4, 8.7, null], "900 K": [0.11, 1.0, 7.3, 41]}, "conductivity_over_relaxation_time_by_axis_1e18_per_ohm_m_s": {"a": {"300 K": [0.22, 1.9, 11, null], "600 K": [0.18, 1.6, 10, null], "900 K": [0.13, 1.2, 8.7, 52]}, "c": {"300 K": [0.15, 1.3, 6.8, null], "600 K": [0.12, 1.1, 5.7, null], "900 K": [0.079, 0.71, 4.5, 18]}}, "undoped_seebeck_coefficient_microvolt_per_K": {"600 K": -569, "900 K": -338}, "undoped_seebeck_coefficient_with_scattering_by_density_of_states_microvolt_per_K": {"600 K": -904, "900 K": -603}, "undoped_seebeck_coefficient_by_axis_microvolt_per_K": {"a": {"600 K": -602, "900 K": -386}, "c": {"600 K": -473, "900 K": -198}}, "undoped_conductivity_over_relaxation_time_1e18_per_ohm_m_s": {"600 K": 5.9e-05, "900 K": 0.0041}, "undoped_conductivity_over_relaxation_time_by_axis_1e18_per_ohm_m_s": {"a": {"600 K": 6.5e-05, "900 K": 0.0046}, "c": {"600 K": 4.6e-05, "900 K": 0.0032}}, "undoped_carriers_of_each_sign_per_cm3": {"600 K": 280000000000000.0, "900 K": 2.7e+16}, "fermi_level_above_the_conduction_band_bottom_eV": {"300 K": [0.0, 0.11, 0.31, null], "600 K": [-0.07, 0.07, 0.27, null], "900 K": [-0.19, -0.01, 0.21, 0.47]}, "conductivity_mass_in_electron_masses": {"300 K": [0.15, 0.17, 0.29, null], "600 K": [0.17, 0.2, 0.32, null], "900 K": [0.25, 0.27, 0.39, 0.69]}, "seebeck_mass_in_electron_masses": {"300 K": [0.13, 0.14, 0.45, null], "600 K": [0.16, 0.19, 0.51, null], "900 K": [0.28, 0.32, 0.61, 1.4]}, "highest_power_factor_over_relaxation_time_1e10_W_per_m_K2_s": {"300 K": 8.4, "600 K": 29, "900 K": 50}, "doping_at_that_power_factor_per_cm3": {"300 K": 6e+20, "600 K": 1e+21, "900 K": 1e+21}, "seebeck_coefficient_at_that_power_factor_microvolt_per_K": {"300 K": -49, "600 K": -82, "900 K": -111}, "with_a_coefficient_of_at_least_100_microvolt_per_K": {"highest_power_factor_over_relaxation_time_1e10_W_per_m_K2_s": {"300 K": 1.4, "600 K": 26}, "doping_at_that_power_factor_per_cm3": {"300 K": 4e+18, "600 K": 5e+20}, "seebeck_coefficient_at_that_power_factor_microvolt_per_K": {"300 K": -134, "600 K": -100}}, "gap_of_these_bands_eV": 1.1}, "structure": {"cell": {"a": 6.292, "c": 12.475}, "sites": [["Cd", "2a", 0, 0, 0], ["In", "2b", 0, 0, 0.5], ["In", "2c", 0, 0.5, 0.25], ["Te", "8g", 0.2236, 0.2721, 0.6376]], "relaxed_in": "r²SCAN+rVV10", "starting_structure": "a measured one from the Crystallography Open Database"}, "ground_state": {"method": "r²SCAN+rVV10", "program": "dft", "energy_above_hull_meV_per_atom": 0, "magnetic_order": "none"}, "notes_on_the_results": {"notes": ["The bands have a gap of 1.10 eV, against a gap of 1.37 eV without spin–orbit coupling.", "Within 0.3 eV of their bottom, the conduction bands have minima at Γ (one valley) and at the zone-boundary point k = (0.5, 0.5, 0) (2 valleys, 0.26 eV higher). Here k is in the reciprocal axes of the conventional cell. Valleys with a barrier of under 15 meV between them count as one.", "The undoped values hang on the gap, and the coefficient above all on the assumption that electrons and holes have the same relaxation time. At 600 and 900 K they hold only for a perfect crystal, since a real one's defects can outnumber so few carriers. At 600 K the coefficient can be tens of μV/K off, since the sums count no state over 18 kT from the Fermi level. At 300 K the gap is too wide for the sums to give them.", "A null Seebeck coefficient at one doping is where the Fermi level would lie over 0.5 eV beyond the gap, which wasn't calculated.", "The highest power factor is sought among the dopings of 10¹⁷ to 10²¹ per cm³ that give the coefficient the carriers' own sign, and leave the Fermi level within 0.5 eV of the gap. At 600 and 900 K it is still rising at one of those limits. At 300 and 600 K its coefficient is under 100 μV/K in size, so the carriers' own conduction of heat would leave a poor thermoelectric."]}, "run_times": {"this_property": ["r²SCAN single point, 2 runs (7 atoms): 8 s (36 k-points) and 15 s (144 k-points) on 4 vCPUs (Intel Xeon).", "r²SCAN single point with band energies, 2 runs (7 atoms, 36 k-points): 8 s (bands at 3 k-points) and 20 s (bands at 49 k-points) on 4 vCPUs (Intel Xeon).", "r²SCAN+SOC single point with band energies, 3 runs (7 atoms, 36 k-points): from 27 s (bands at 24 k-points) to 62 s (bands at 72 k-points) on 4 vCPUs, summing to 2.4 min.", "r²SCAN+SOC single point with band energies (7 atoms, 36 k-points, bands at 81 k-points): 3 s on one H100 GPU.", "BoltzTraP2, band interpolation and Boltzmann transport (7 atoms, 14 bands, 171 irreducible k-points): 9 s on 4 vCPUs (Intel Xeon).", "BoltzTraP2, band interpolation and search for valleys (7 atoms, 14 bands, 171 irreducible k-points): 8 s on 4 vCPUs (AMD EPYC).", "Together these used 14 vCPU-minutes and 3 s of an H100."]}}